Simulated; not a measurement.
{"series": "CH2CCCHCHC*, on the clean faces of conductors", "what_changes": "the face", "about": "These values are gathered from the members' own records, and the series may have further members that aren't given here. A pair of members is compared in the methods that have both. The methods disagree on it if two put it in opposite orders, each by more than any stated margin, and it's otherwise too close to tell if one is within that margin. Signs are counted likewise. A percentage is null where the mean size is within the margin. Agreement between methods doesn't show that they're right.", "quantities": [{"quantity": "the energy of 6 CH4(g) → CH2CCCHCHC* + 10 H2(g), in eV", "methods_and_checks": ["Plane-wave PAW DFT. rev-vdW-DF2 made the structures and vibrations, from starts that learned potentials proposed, and r²SCAN+rVV10, optB88-vdW and RPBE are single points on those structures. optB88-vdW is close kin to rev-vdW-DF2, so their agreement shows little, and RPBE has no dispersion, so it binds large fragments too weakly. A star marks what is adsorbed. Each fragment is alone in its cell on a clean face, where a film that grows is crowded and rough. Energies are electronic, with no zero-point energy unless they say so. Against 9 binding energies of H, O and small molecules on Ru, Rh and Ir, derived from measurements, the mean absolute error was 0.33 eV (29% of the mean size) in rev-vdW-DF2, 0.49 (43%) in r²SCAN+rVV10, 0.33 (29%) in optB88-vdW and 0.29 (25%) in RPBE. In rev-vdW-DF2, all of them were too strong. RPBE's error is mostly that of NH₃ and two alkanes, which it binds too weakly or not at all. In rev-vdW-DF2, 7 differences between them of over 0.2 eV (0.61 on average) were 25% off, and 100% had the right sign. So rev-vdW-DF2 missed our pass mark (0.2 eV and 25%, with differences under 50% off and 85% right in sign). Trends between faces are barely tested. No measured case had a halogen, a precursor or a large ligand, or was on Mo or a compound."], "members": [{"member": "Ir(211)", "rev-vdW-DF2": 5.24, "r²SCAN+rVV10": 5.74, "optB88-vdW": 5.5, "RPBE": 7.42}, {"member": "IrAl(110)", "rev-vdW-DF2": 7.15, "r²SCAN+rVV10": 7.95, "optB88-vdW": 7.21, "RPBE": 9.03}, {"member": "NiSi(111)", "rev-vdW-DF2": 7.1, "r²SCAN+rVV10": 7.81, "optB88-vdW": 7.08, "RPBE": 9.03}, {"member": "Rh(211)", "rev-vdW-DF2": 5.35, "r²SCAN+rVV10": 5.86, "optB88-vdW": 5.6, "RPBE": 7.75}], "agreement": {"margin": 0.05, "all methods but RPBE": {"on_each_member's_sign": {"agree": 4, "disagree": 0}, "on_each_pair's_order": {"agree": 5, "disagree": 0, "too_close_to_tell": 1}}, "all methods": {"on_each_member's_sign": {"agree": 4, "disagree": 0}, "on_each_pair's_order": {"agree": 5, "disagree": 0, "too_close_to_tell": 1}}, "r²SCAN+rVV10 against rev-vdW-DF2": {"on_each_member's_sign": {"agree": 4, "disagree": 0}, "on_each_pair's_order": {"agree": 5, "disagree": 0, "too_close_to_tell": 1}, "mean_difference": 0.63, "mean_absolute_difference_as_percent_of_the_mean_size": 10.1, "mean_absolute_difference_in_changes_between_members_as_percent_of_their_mean_size": 14.7}, "optB88-vdW against rev-vdW-DF2": {"on_each_member's_sign": {"agree": 4, "disagree": 0}, "on_each_pair's_order": {"agree": 5, "disagree": 0, "too_close_to_tell": 1}, "mean_difference": 0.137, "mean_absolute_difference_as_percent_of_the_mean_size": 2.4, "mean_absolute_difference_in_changes_between_members_as_percent_of_their_mean_size": 13.8}, "RPBE against rev-vdW-DF2": {"on_each_member's_sign": {"agree": 4, "disagree": 0}, "on_each_pair's_order": {"agree": 5, "disagree": 0, "too_close_to_tell": 1}, "mean_difference": 2.1, "mean_absolute_difference_as_percent_of_the_mean_size": 33.8, "mean_absolute_difference_in_changes_between_members_as_percent_of_their_mean_size": 24.2}}}]}